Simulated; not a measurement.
{"formula": "CuP4N7", "space_group": "Pmn2_1", "property": "band gap under pressure", "method": {"name": "r²SCAN, from cells of slightly less and more volume with the shape and atoms relaxed, at 0 K", "program": "dft", "known_error": "In our tests of r²SCAN on nine mostly stiff crystals without moments, the gap's dE/d ln V was on average 1.0 eV from the measured one and its dE/dP 7 meV per GPa, though a soft crystal's error per GPa can be many times that."}, "notes": ["The remaining notes are on the crystal's structure and ground state.", "The gap in r²SCAN is typically 20 to 30% too narrow, by our tests."], "caution": "Some of these results are doubtful; see the notes after them.", "structure": {"cell": {"a": 12.076, "b": 4.962, "c": 4.647}, "sites": [["Cu", "2a", 0, 0.1624, 0], ["P", "4b", 0.1197, 0.6686, 0.0815], ["P", "4b", 0.2491, 0.8242, 0.553], ["N", "2a", 0, 0.7665, 0.9732], ["N", "4b", 0.1384, 0.7311, 0.4125], ["N", "4b", 0.1413, 0.3553, 1.0002], ["N", "4b", 0.2179, 0.8693, 0.9096]], "relaxed_in": "r²SCAN", "starting_structure": "a calculated one from the Alexandria database"}, "values": {"gap_slope_with_pressure_meV_per_GPa": 33.1, "gap_slope_with_log_volume_eV": -4.48, "least_direct_gap_slope_with_log_volume_eV": null, "hydrostatic_bulk_modulus_GPa": 135}, "ground_state": {"method": "r²SCAN", "program": "dft", "energy_above_hull_meV_per_atom": 22, "band_gap_eV": 3.18, "magnetic_order": "none"}, "notes_on_the_results": {"notes": ["With 2% less and more volume (steps of 0.02 in ln V), and the shape and atoms relaxed, the pressure changes by +2.80 and −2.62 GPa, which is a bulk modulus of 135 GPa. Each 1% of volume changes a by 0.32%, b by 0.26% and c by 0.42%.", "The r²SCAN gap changes by +87 meV when squeezed and by −93 meV when stretched, so dE/d ln V is −4.48 eV and dE/dP is 33.1 meV per GPa.", "The least direct gap changes by +85 meV when squeezed and by −95 meV when stretched. Those make no single slope. The squeezed side alone gives a dE/d ln V of −4.26 eV and the stretched side −4.77, and neither counts as a result."]}, "run_times": {"this_property": ["r²SCAN relaxation in a fixed cell, 6 runs (24 atoms, 128 k-points): from 18 s (2 steps) to 39 s (6 steps) on 16 vCPUs (AMD EPYC), summing to 2.9 min.", "r²SCAN single point with band energies, 3 runs (24 atoms): from 11 s (32 k-points, bands at 34 k-points) to 12 s (32 k-points, bands at 35 k-points) on 16 vCPUs (AMD EPYC), summing to 35 s.", "Together these used 55 vCPU-minutes."]}}